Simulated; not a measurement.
{"formula": "ReO3", "space_group": "Pm-3m", "property": "relaxed structure and formation energy", "method": {"name": "r²SCAN", "program": "our DFT code", "known_error": "On oxides and halides in our tests, it missed measured formation enthalpies by 0.07 eV per atom and volumes by 1% on average. Its competing phases and elements may have used any of our builds. Put on one zero, their energies agreed within 0.13 meV per atom in nine of ten, but about one magnetic run in fifty ended in another state."}, "notes": ["A learned potential took the relaxation's first steps, and DFT finished it. No distortion of lower symmetry was looked for, except any that an order of spins or orbitals brings, so the crystal may be unstable against one.", "The values with spin–orbit coupling rest on a further run, with no atom moved. All the others leave it out. In our tests on six compounds, our DFT code and VASP differed by 0.01 eV per atom on average in the coupling's effect on the formation energy.", "The hull is built from a list of measured and predicted phases of these elements, in the same method. Most of those were relaxed by a learned potential and then loosely by DFT, which in a few left the potential's cell as it was.", "In our tests the cohesive energies of 22 transition metals missed by 0.4 eV per atom on average, and a compound carries its elements' errors in proportion.", "The states at the Fermi level are averaged over about 0.1 eV.", "The formation energy is relative to hcp Re and O₂ molecules."], "values": {"formation_energy_eV_per_atom": -1.765, "energy_above_hull_meV_per_atom": 0, "cohesive_energy_eV_per_atom": 5.78, "band_gap_eV": 0.0, "states_at_fermi_level_per_eV_per_atom": 0.21, "unenhanced_sommerfeld_coefficient_mJ_per_K2_per_mol_of_atoms": 0.49, "density_g_per_cm3": 7.4, "volume_Å3_per_atom": 13.14, "magnetic_order": "none", "list_of_orders": [{"order": "parallel spins", "energy_meV_per_magnetic_atom": -6.7}, {"order": "no moments", "energy_meV_per_magnetic_atom": 0}], "formation_energy_with_spin_orbit_eV_per_atom": -1.752, "band_gap_with_spin_orbit_eV": 0.0, "states_at_fermi_level_with_spin_orbit_per_eV_per_atom": 0.21, "dimensions_of_bonding": 3, "is_polar": false, "nearest_neighbours_Å": {"Re–O": 1.87}, "neighbours": {"Re": "6 O at 1.87 Å [ReO₆ octahedron]", "O": "2 Re at 1.87 Å (180° apart)"}, "shortest_distances_of_other_pairs_Å": {"Re–Re": 3.75}, "lowest_mixture_of_other_formulas": [{"formula": "Re2O7", "space_group": "P2_12_12_1", "share_of_atoms": 0.75, "formation_energy_eV_per_atom": -1.64, "structure_is_from": "the Materials Project"}, {"formula": "ReO2", "space_group": "Pbcn", "share_of_atoms": 0.25, "formation_energy_eV_per_atom": -1.644, "structure_is_from": "the Materials Project"}], "energy_above_that_mixture_meV_per_atom": -124}, "measured": ["Measured at an unlisted temperature: a = 3.734 Å (Meisel, Zeitschrift für anorganische und allgemeine Chemie, 1932; COD 1010031). Cells that old were often given in kX units, and so may be 0.2% too short. The relaxed volume is 1.0% larger.", "The measured enthalpy of formation is −1.525 ± 0.022 eV per atom, at 298 K, from vapour pressures by Knudsen effusion, taken here to be of the form with space group Pm-3m (Battles et al., AEC-NASA Tech Brief 69-10645, 1969).", "The measured bulk modulus is 211 GPa (quoted by Mittal et al., arXiv:1711.07267, 2017).", "The measured pressure of the first change of structure is 0.52 GPa, to a tetragonal P4/mbm structure, at room temperature, by x-ray and neutron diffraction (quoted by Božin et al., arXiv:1206.7116, 2012).", "The measured standard entropy is 17.31 J/(K·mol of atoms), at 298 K, by low-temperature calorimetry (Bureau of Mines, NTIS PB 263 566, 1976).", "The measured resistivity is 6.95 μΩ cm, at 300 K, by electrical transport measurements, on a single crystal (Chen et al., arXiv:2104.03799, 2021).", "Another published value of the resistivity is about 9.2 μΩ cm, at room temperature, on a single crystal (quoted by Rimal et al., arXiv:2508.10885, 2025).", "The measured plasma energy is 5.5 eV, by Drude analysis of optical data, on a bulk sample (assessed by Ghosh et al., Journal of the American Chemical Society, 2019).", "The measured Sommerfeld coefficient is 2.8 mJ/K² per mole of formula units, below 4 K, by quasi-adiabatic calorimetry, on a single crystal (Rodriguez et al., arXiv:0812.1187, 2008).", "A measured enthalpy of formation is usually for about 298 K, and from the elements in their standard states. It includes zero-point motion and the heat that the compound and its elements take up from 0 K, which a calculated formation energy leaves out.", "Measured: Sommerfeld coefficient 0.7 mJ/(K² mol of atoms) (below 4 K, by quasi-adiabatic calorimetry, on a single crystal).", "Measured: density 7.4 g/cm³.", "Measured: density 7.43 g/cm³.", "Measured: density 7.38 g/cm³ (D0_9).", "Measured: formation enthalpy -610.9 kJ/mol (cubic, 298 K).", "Measured: volume 13.02 Å³/atom (diffraction)."], "structure": {"cell": {"a": 3.746}, "sites": [["Re", "1a", 0, 0, 0], ["O", "3d", 0.5, 0, 0]], "relaxed_in": "r²SCAN", "before_relaxation": {"source": "a calculated one from the Materials Project", "space_group": "P4/mbm", "cell": {"a": 5.322, "c": 3.762}, "sites": [["Re", "2a", 0, 0, 0], ["O", "2b", 0, 0, 0.5], ["O", "4g", 0.238, 0.738, 0]]}}, "notes_on_the_results": {"notes": ["The crystal's relaxation began in space group P4/mbm with 8 atoms in the primitive cell, and ended within 0.03 Å of the higher symmetry of space group Pm-3m.", "Through its 6 O, Re shares corners with 6 Re (Re–O–Re 180°).", "Another structure of this formula, one from the Materials Project in space group P4/mbm, lies 3 meV per atom above the crystal, which counts as a tie, and has nearly the same volume.", "The relaxed crystal is itself among the listed phases, one from the Materials Project, and the Materials Project or the COD lists a sample in its space group.", "This is the lowest state found from five collinear starts. The list's distances and energies, per Re, are from rougher runs with fewer k-points, on the structure relaxed from parallel spins. With the two compared states relaxed and with the full k-points, none of them keeps its moments."]}, "run_times": {"relaxation_and_ground_state": ["The learned potential PET-MAD, first guess at the structure, which DFT may not use (8 atoms): 21 s on 4 vCPUs (AMD EPYC).", "Our DFT code, r²SCAN single point, 20 runs: from 4 s (4 atoms, 500 k-points, light settings) to 11 s (16 atoms, 100 k-points, spin-polarised, light settings) on 4 vCPUs (AMD EPYC), summing to 2.3 min.", "Our DFT code, r²SCAN relaxation, 3 runs: from 6 s (4 atoms, 686 k-points, 4 steps) to 15 s (8 atoms, 350 k-points, 7 steps) on 4 vCPUs (AMD EPYC), summing to 31 s.", "Our DFT code, r²SCAN relaxation, 3 runs: from 7 s (8 atoms, 882 k-points, 4 steps) to 8 s (4 atoms, 4,000 k-points, spin-polarised, 5 steps) on 16 vCPUs (AMD EPYC), summing to 23 s.", "Our DFT code, r²SCAN single point with band energies (4 atoms, 864 k-points, bands at 146 k-points): 7 s on 4 vCPUs (AMD EPYC).", "Our DFT code, r²SCAN single point with density of states (4 atoms, 2,916 k-points): 10 s on 4 vCPUs (AMD EPYC).", "Our DFT code, r²SCAN+SOC single point with density of states (4 atoms, 2,916 k-points): 8 s on 16 vCPUs (AMD EPYC).", "Together these used 22 vCPU-minutes."]}}